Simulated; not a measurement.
{"formula": "BaTa2O6", "space_group": "P-31m", "property": "point defect", "of": {"defect": "F on O's site"}, "method": {"name": "HSE06 supercell at one k-point, with the atoms held where r²SCAN left them after a search in PBEsol, and corrected for its size", "program": "VASP 6.6.1, with our DFT code for the band gap and the permittivities, and pydefect 0.10.1 for the correction"}, "notes": ["Charges from +1 to −1 were calculated, in a supercell of 72 atoms whose images lie 10.7 Å apart. There, at one mean-value k-point, away from Γ, VASP relaxed ten defect structures with PBEsol, and then, with r²SCAN, the best at each charge that the defect held. A relaxation stops, often at its first step in the second functional, once it is predicted to gain under 4 meV more in the first or 8 meV in the second, and that gain is counted. One that runs out of steps may have up to 50 meV left. The size correction (after Kumagai and Oba) uses a static permittivity of 9.5 to 18.3 by axis.", "Only the nearest neighbours are listed, so longer bonds may be left out.", "In such a compound of Ta, HSE06's gap may be too wide as well as too narrow, and the levels' depths err with it.", "The remaining notes are on the crystal's structure and ground state.", "In a wide-gap oxide of Ti, V, Nb, Ta, Mo or W, the gap in r²SCAN is typically 0 to 15% below the measured edge of absorption, by our tests."], "structure": {"cell": {"a": 5.351, "c": 5.679}, "sites": [["Ba", "1a", 0, 0, 0], ["Ta", "2d", "1/3", "2/3", 0.5], ["O", "6k", 0.3953, 0, 0.303]], "relaxed_in": "r²SCAN", "starting_structure": "a calculated one from the Alexandria database"}, "values": {"host_band_gap_eV": 5.93, "stable_charges": [1, -1], "further_charges_may_be_stable": true, "transition_levels": [{"charges": "+1/-1", "above_valence_band_eV": 4.84, "below_conduction_band_eV": 1.1}]}, "ground_state": {"method": "r²SCAN", "program": "our DFT code", "energy_above_hull_meV_per_atom": 17, "magnetic_order": "none"}, "notes_on_the_results": {"notes": ["VASP then ran HSE06 on three of the defect's structures and on the perfect cell, with the atoms held. Those are the states that were stable in r²SCAN or might become so, and the hybrid hasn't tested any other charge. The valence-band top is the perfect cell's highest level, moved by r²SCAN's step from its k-point to the true top, and the gap of 5.9 eV is HSE06's by our DFT code. These values leave out spin–orbit coupling, which narrows the ground state's gap by 0.05 eV.", "As the Fermi level rises through the gap, the defect's charge goes from +1 to −1. (+1/−1) lies 4.84 eV above the valence-band top and 1.10 eV below the conduction-band bottom. It takes more than one electron at once, but there the charge 0 lies 0.01 eV higher, so near that a negative U isn't shown.", "Counting from the valence-band top, the study from r²SCAN's energies, in the same gap, has (+1/0) at 4.71 eV; (0/−1) at 4.76 eV.", "At a charge of +1, it has 2 Ta at 2.19 Å, 1 O at 2.47 Å and 1 Ba at 2.77 Å, where O had 2 Ta at 1.99 Å, 1 O at 2.50 Å and 1 Ba at 2.73 Å. At a charge of −1, it has 2 Ta at 2.16 to 2.25 Å, 1 O at 2.51 Å and 1 Ba at 2.70 Å, where O had 2 Ta at 1.99 Å, 1 O at 2.50 Å and 1 Ba at 2.73 Å, and one O atom has moved 0.7 Å off its site.", "The remaining notes are on the crystal's structure and ground state.", "The crystal lies 17 meV per atom above another structure of this formula, one built by analogy with a form of BaNb₂O₆, in space group Pbam."], "on_the_method": {"known_error": "Twenty donors' levels were 0.13 eV from measured ones on average, but the eight deeper than 0.1 eV were 0.3 off and the worst 1.2."}}, "run_times": {"this_property": ["Our DFT code, r²SCAN single point (9 atoms, 81 k-points): 4 s on 4 vCPUs (AMD EPYC 9R45).", "Our DFT code, HSE06 single point with band energies (9 atoms, 4×4×4 k-mesh, bands at 5 k-points): 67 s on 16 vCPUs (Intel Xeon).", "Our DFT code, r²SCAN single point with band energies (9 atoms, 180 k-points, bands at 4 k-points): 8 s on 4 vCPUs (Intel Xeon 6975P-C).", "Our DFT code, r²SCAN DFPT Γ-point phonons, permittivity and Born charges with their ground state (9 atoms, 81 k-points, further k-points of its own for the field's response): 13 s on 16 vCPUs (AMD EPYC).", "pydefect, finite-size charge corrections, 11 runs: 2 to 3 s each on 4 vCPUs (AMD EPYC), summing to 27 s.", "Its runs, timed or not, include those on the perfect crystal, and the semilocal search for the defect's structures."]}}